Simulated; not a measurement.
{"formula": "Pt5P2", "space_group": "C2/c", "property": "optical response and colour of a metal", "method": {"name": "r²SCAN", "program": "dft", "known_error": "In our tests on 21 metals, its reflectance near 633 nm missed the measured one by 4 percentage points in the median, but by 19 to 28 in copper, TiN and AuAl₂, and in an earlier test by 38 in VN."}, "notes": ["The spectrum is that of independent particles, without local fields or spin–orbit coupling. The free electrons' damping isn't calculated, but taken as 0.1 eV. The transitions between bands are smeared by 0.1 eV, and their lifetimes, which would smooth peaks and dips, are left out.", "A reflectance is a flat surface's at normal incidence, and the colour is that of its mirror reflection in daylight. They and ε are means over polarisations. The film is free-standing and has that mean ε, and the sunlight is AM1.5G. The sphere is far smaller than the wavelength, and a value for a range is a mean over photon energy.", "The lowest plasmon is taken as the first energy at which ε₁ rises through zero with an ε₂ under 2, or under 5 if that zero is sharp. The strongest peak of energy loss can lie far higher. Over 8 eV ε₁ often grazes zero, so the plasmon can be many eV wide, and another zero could have counted. Its energy hasn't been tested against measurement."], "values": {"unscreened_plasma_energy_of_free_electrons_eV": 3.59, "least_unscreened_plasma_energy_over_polarisations_eV": 3.13, "polarisation_of_plasmon_and_onset": "in the direction in which the crystal conducts best", "lowest_plasmon_eV": 21.86, "interband_onset_eV": null, "reflectance_percent": {"450 nm": 52, "550 nm": 53, "633 nm": 55, "650 nm": 56}, "permittivity_at_633_nm": {"ε1": 0.71, "ε2": 23}, "interband_ε2": {"0.5 eV": 62, "0.75 eV": 35, "1 eV": 36, "1.25 eV": 32, "1.5 eV": 29, "2 eV": 22, "3 eV": 14, "5 eV": 9.7}, "colour_CIELAB": {"L*": 78, "a*": 1, "b*": 2, "C*": 2}, "sunlight_absorbed_by_an_opaque_piece_percent": 42, "daylight_through_a_10_nm_film_percent": 21, "width_of_hyperbolic_range_eV": 0.0, "absorption_of_a_small_sphere_in_water_um2_per_um3": {"400 to 700 nm": 14, "700 to 1350 nm": 4.5}, "mean_interband_ε2_from_800_to_2500_nm": 36}, "structure": {"cell": {"a": 10.874, "b": 5.41, "c": 7.466, "beta": 99.65}, "sites": [["Pt", "4e", 0, 0.1109, 0.25], ["Pt", "8f", 0.1189, 0.2744, 0.9687], ["Pt", "8f", 0.1443, 0.2254, 0.5961], ["P", "8f", 0.1585, 0.4058, 0.2767]], "relaxed_in": "r²SCAN", "starting_structure": "a calculated one from the Materials Project"}, "ground_state": {"method": "r²SCAN", "program": "dft", "energy_above_hull_meV_per_atom": 0, "magnetic_order": "none"}, "notes_on_the_results": {"notes": ["The DFT code found the electrons' ground state again for the spectrum, with its own PAW datasets, at the structure that an earlier build had relaxed. The spectrum's ε₁ includes, at each photon energy, the part from the empty bands above those that are summed, and from the atoms' cores where their datasets allow that.", "The free electrons' plasma energy is 3.59 eV (3.9 at 11° from a, 3.7 along b and 3.1 at 21° from c). The plasmon is given for light polarised in the direction in which the crystal conducts best. That polarisation's ε₁ first rises through zero at 0.87 eV, but with an ε₂ of 40 that is too damped to count as a plasmon. The lowest zero that is sharp, or has little loss, is the plasmon at 21.86 eV.", "For light polarised in the direction in which the crystal conducts best, the ε₂ of the transitions between bands is already over 1 at 0.3 eV, the lowest energy that is looked at, so no onset is given. A clear window, in which it stays under 1 just above the plasmon, is looked for only where the plasmon lies under 5 eV.", "At 633 nm, by axis, ε is −1.7 + 21i at 33° from a, −0.06 + 23i along b and 3.9 + 25i at 43° from c.", "The absorption of a small sphere of it in water has no strong, clear peak between 0.5 and 5 eV, but rises to 50 μm² per μm³ by 5 eV. The sphere's plasmon needs ε₁ near −3.5 and a small ε₂.", "From 0.65 eV to 4.45 eV, ε₁ is negative for one polarisation and positive for another, and that is the widest of several such stretches. But to count as hyperbolic it has to be larger in size than ε₂ in both, and no such range is 0.05 eV wide. Within that stretch it comes nearest at 0.85 eV, where ε is −11 + 34i along b and 12 + 37i at 3° from c."]}, "run_times": {"this_property": ["r²SCAN single point with independent-particle optics (14 atoms, 288 k-points, 118 empty bands, k·p interpolation between 144 of the k-points): 3.4 min on 16 vCPUs (Intel Xeon)."]}}